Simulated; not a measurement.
{"fragment": "CN", "formula": "CN", "covered_by": "Si*, 18 in the cell, or 16.1 a nm²", "face": "CoSi₂(111)", "about": "Part of a network of reactions for the thermal atomic layer deposition of CoSi2 on itself. The slab was cut from the crystal at rev-vdW-DF2's lattice (a = 5.349 Å), and is 10.7 Å thick, with its lowest 50% of atoms held and Si outermost. In rev-vdW-DF2 it had the lowest surface energy of 18 endings of 9 low-index faces that aren't polar, each in its smallest cell, at chemical potentials midway between those of the film's equilibria with its two neighbouring solids. In rev-vdW-DF2's tests of this slab with Cl, CO and an adatom, a finer k-mesh than the energies' moved an energy of adsorption by up to 0.02 eV (1.6%), a wider cell (where the site was the same) by 0.01 eV (1.2%), and more held layers by 0.09 eV (7.5%), where the percentages are of those energies' mean size.", "method": "Plane-wave PAW DFT in our DFT code. rev-vdW-DF2 made the structures and vibrations, from starts that learned potentials proposed, and r²SCAN+rVV10, optB88-vdW and RPBE are single points on those structures. optB88-vdW is close kin to rev-vdW-DF2, so their agreement shows little. RPBE has no dispersion, so it binds large fragments too weakly, to the slab and to each other. A star marks what is adsorbed. Energies are electronic, with no zero-point energy unless they say so. PET-MAD ran with D3 dispersion. The slab is Co36Si72, with its lowest 54 atoms held, in a cell of 1.12 nm² by 30 Å, with a dipole correction. Its k-mesh is 2×2 shifted for structures and 3×3 shifted for energies, which are extrapolated from a Gaussian smearing of 0.2 eV. Each energy had a search for lower electronic states. rev-vdW-DF2's also tested for a magnet, and the other methods have spin only where it found one. In a bond or a structure the slab's atoms are marked (s) and the layer's (l), and z is from the slab's highest atom under the layer alone. Atoms count as bonded within 1.22 times the sum of their covalent radii plus 0.1 Å, and hollows of different stacking aren't told apart. Wavenumbers are with the slab held still, so by the reduced mass the stretch of a bond to one of its atoms is too low, by up to about half where that atom is much the lighter. The layer is held still too, so the stretch of a heavy atom's bond to one of its light atoms can be several times too low. The layer serves as the surface. Its atoms stay near their places in the lowest arrangement found in which all touch the slab, and none of the slab's moves by over about 1.8 Å. Each energy is taken against that layer alone. Whatever the equation names is added to the whole layer. Whether such a layer would form, or last at a process's temperature, isn't tested here.", "the_layer_alone_in_rev-vdW-DF2": {"copies_by_their_bonds": {"Si to 1 Si": 9, "Si to 1 Co and 3 Si": 9}, "contacts_of_bonding_length_between_copies": {"Si–Si": 27}}, "known_errors": ["Against 9 binding energies of H, O and small molecules on Ru, Rh and Ir, derived from measurements, the mean absolute error was 0.33 eV (29% of the mean size) in rev-vdW-DF2, 0.49 (43%) in r²SCAN+rVV10, 0.33 (29%) in optB88-vdW and 0.29 (25%) in RPBE. In rev-vdW-DF2, all of them were too strong. RPBE's error is mostly that of NH₃ and two alkanes, which it binds too weakly or not at all. In rev-vdW-DF2, 7 differences between them of over 0.2 eV (0.61 on average) were 25% off, and 100% had the right sign. So rev-vdW-DF2 missed our pass mark (0.2 eV and 25%, with differences under 50% off and 85% right in sign). Trends between faces are barely tested. No measured case had a halogen, a precursor or a large ligand, or was on Mo or a compound.", "That check is of clean faces. Among spectators only two values were checked, water's binding among O on Ru and CO's barrier to burning among O on Rh (with 0.44 of a layer, against the measured 0.5), and the mean absolute error was 0.18 eV (20% of the mean size) in rev-vdW-DF2, 0.33 (37%) in r²SCAN+rVV10, 0.18 (21%) in optB88-vdW and 0.27 (30%) in RPBE. These are too few for a pass.", "A lower arrangement may exist. A fragment that is no step's reactant has seldom had such a start.", "Of 161 random states and tops on covered faces, a search twice as long from another seed found one lower by over 0.1 eV for 29 (18%), by 1.12 eV at most, and only a higher one for 25. It found one for 1 of the 2 that had none.", "In 14 random cases with no spin in the narrower cells, VASP's r²SCAN+rVV10 gave the saddles' heights over their two ends within 0.008 eV of this program's on average (1.0% of their mean size), and 0.04 eV at worst."], "search": "The learned potential PET-MAD relaxed 40 starts, and then 16 changes to the lowest. Another learned potential relaxed the lowest again, with more starts. DFT relaxed 2 of the proposed structures.", "reaction": "CH4(g) + NH3(g) → CN* + 3.5 H2(g)", "its_energy_eV": {"covered": {"rev-vdW-DF2": 2.57, "r²SCAN+rVV10": 2.83, "optB88-vdW": 2.38, "RPBE": 2.82, "range": "0.45 eV, 17% of their mean size (0.45 eV without RPBE)", "signs": "agree"}, "clean": {"rev-vdW-DF2": 2.51, "r²SCAN+rVV10": 2.69, "optB88-vdW": 2.43, "RPBE": 3.03}}, "rise_from_the_clean_face_eV": {"rev-vdW-DF2": 0.06, "r²SCAN+rVV10": 0.14, "optB88-vdW": -0.05, "RPBE": -0.21, "range": "0.35 eV, 304% of their mean size (0.19 eV without RPBE)", "signs": "differ"}, "in_rev-vdW-DF2": {"bonded": "C to 1 Si", "bonded_on_the_clean_face": "C to 1 Co and 1 Si; N to 1 Co and 1 Si", "bonds_to_the_slab_Å": {"C1–Si(l)": [1.84]}, "own_bonds_Å": {"C1–N2": 1.17}, "bader_charge_e": -0.83, "bader_charges_e": {"C1": 0.25, "N2": -1.09}, "work_function_eV": {"the_layer_alone": 5.13, "with_it": 5.77}, "structure_Å": "C1 0.00 0.00 4.36; N2 0.00 0.00 5.52; Si(l) 0.00 0.00 2.51"}, "run_times": ["a search for a fragment's layers with the learned potential PET-MAD (134 atoms): 4,875 s on 16 vCPUs (AMD EPYC).", "anneals by molecular dynamics, and relaxations with a learned potential, and not DFT (126 atoms): 145 s on one shared H100.", "relaxations with a learned potential, and not DFT, 2 runs (126 to 128 atoms): 2 to 6 s each on one shared H100.", "rev-vdW-DF2 relaxation of a slab in our DFT code, 5 runs (126 to 128 atoms): 55 to 185 s each on 16 vCPUs (AMD EPYC, Intel Xeon).", "rev-vdW-DF2 single point on a slab in our DFT code, with a search for lower electronic states, 4 runs (126 to 128 atoms): 33 to 470 s each on 16 vCPUs (AMD EPYC).", "a search for a fragment's poses with the learned potential PET-MAD (128 atoms): 292 s on 16 vCPUs (Intel Xeon).", "r²SCAN+rVV10 single point on a slab in our DFT code, with a search for lower electronic states, 2 runs (126 to 128 atoms): 220 to 262 s each on 16 vCPUs (AMD EPYC).", "optB88-vdW single point on a slab in our DFT code, with a search for lower electronic states, 2 runs (126 to 128 atoms): 64 to 134 s each on 16 vCPUs (AMD EPYC, Intel Xeon).", "RPBE single point on a slab in our DFT code, with a search for lower electronic states, 2 runs (126 to 128 atoms): 60 to 106 s each on 16 vCPUs (AMD EPYC).", "rev-vdW-DF2 force constants of an adsorbate by finite differences in our DFT code (128 atoms): 416 s on 16 vCPUs (Intel Xeon)."]}